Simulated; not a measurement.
{"formula": "Gd2Mo2O7", "space_group": "I4_1/a", "property": "band gap", "method": {"name": "HSE06, without phonons or spin–orbit coupling", "program": "dft", "known_error": "In our one test on a magnet of a 4d or 5d metal HSE06's gap was about 2 eV wider than the measured one, and in 44 magnetic insulators of 3d metals it missed by 0.7 eV on average."}, "notes": ["The least direct gap is taken within one spin.", "HSE06's band edges were sought on its k-mesh, at points where the ground state's bands lie at or near their edges, and where its own levels pointed to a narrower gap. So a place that symmetry doesn't fix is usually taken from those bands, and is only rough.", "HSE06 with spin–orbit coupling isn't set up here for magnets.", "An atomic sphere holds only a third to three quarters of a 4d or 5d ion's spin.", "Coordinates of k are in the reciprocal axes of the conventional cell.", "The remaining notes are on the crystal's structure and ground state.", "The gap in r²SCAN+U may be too narrow, but a U on Mo or W can also open a gap in a crystal that is really a metal.", "r²SCAN+U can choose the wrong magnetic order, or give one to a crystal that really has none.", "With a U, an order of the d orbitals can distort a crystal far more than it really does."], "caution": "Some of these results are doubtful; see the notes after them.", "values": {"band_gap_eV": 0.91, "gap_type": "indirect", "valence_top_at": "near k = (0.66, 0.27, 0)", "conduction_bottom_at": "Γ", "least_direct_gap_eV": 1.4, "least_direct_gap_at": "near k = (0.24, 0.64, 0)", "band_gap_with_spin_orbit_eV": null, "sizes_of_the_largest_moments_within_atomic_spheres_μB": {"Gd": 6.86, "Mo": 1.13}}, "measured": ["Measured on Gd2Mo2O7 (Fd-3m): ordered moment 5.7 μB (for Gd, 1.7 K, neutron powder diffraction).", "Measured on Gd2Mo2O7 (pyrochlore, Fd-3m): ordered moment 1 μB (for Mo, saturation value, neutron diffraction).", "Measured on Gd2Mo2O7 (pyrochlore, Fd-3m): ordered moment 5.7 μB (for Gd, saturation value, neutron diffraction)."], "structure": {"origin_choice": 2, "cell": {"a": 7.346, "c": 10.361}, "sites": [["Gd", "8c", 0, 0, 0], ["Mo", "8d", 0, 0, 0.5], ["O", "4a", 0, 0.25, 0.125], ["O", "8e", 0, 0.25, 0.4153], ["O", "16f", 0.2086, 0.0366, 0.6328]], "relaxed_in": "r²SCAN+U (U = 2.7 eV on Mo)", "starting_structure": "a calculated one from the Materials Project"}, "ground_state": {"method": "r²SCAN+U", "program": "dft", "energy_above_hull_meV_per_atom": 0, "band_gap_eV": 0.81, "magnetic_order": "ferromagnetic"}, "notes_on_the_results": {"notes": ["Both edges belong to the majority spin.", "HSE06's state is the lower of two that were found with the d or f orbitals filled differently, by 69 meV per atom.", "HSE06 can hold up moments and open a false gap in a compound of a 4d or 5d metal that is really a metal, as many ruthenates and molybdates are.", "The remaining notes are on the crystal's structure and ground state.", "The crystal's relaxation began in space group Fd-3m with 22 atoms in the primitive cell, and didn't keep that symmetry.", "One compound that might be among its lowest competing phases, Gd₄Mo₄O₁₁ (from the Materials Project, space group Pbam, with 76 atoms in its primitive cell), went uncalculated, so the energy above the hull may be too low."]}, "run_times": {"this_property": ["HSE06 single point with band energies, 2 runs (22 atoms, 3×3×3 k-mesh, bands at 2 k-points, spin-polarised): 2.3 to 3.6 min each on 16 vCPUs (AMD EPYC).", "PBEsol+U single point, 2 runs (22 atoms, 2×2×2 k-mesh, spin-polarised): 15 to 22 s each on 4 vCPUs (Intel Xeon).", "PBEsol+U search for the lowest filling of the orbitals (22 atoms, 2×2×2 k-mesh, spin-polarised, light settings): 61 s on 4 vCPUs (AMD EPYC).", "Together these used 1.7 vCPU-hours."]}}